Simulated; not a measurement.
{"formula": "BeCN2", "space_group": "I-4m2", "property": "point defect", "of": {"defect": "P on N's site"}, "method": {"name": "HSE06 supercell at one k-point, with the atoms held where r²SCAN left them after a search in PBEsol, and corrected for its size", "program": "VASP 6.6.1, with our DFT code for the band gap and the permittivities, and pydefect 0.10.1 for the correction", "known_error": "This sort of defect wasn't checked systematically, but donors' levels deeper than 0.1 eV were 0.3 eV from measured ones on average, and anion vacancies' 0.5 eV; it binds localised holes less deeply than our study in r²SCAN, by up to 2 eV in the widest gaps."}, "notes": ["Charges from +2 to −4 were calculated, in a supercell of 80 atoms whose images lie 9.5 Å apart. There, at one mean-value k-point, away from Γ, VASP relaxed 19 defect structures with PBEsol, and then, with r²SCAN, the best at each charge that the defect held. A relaxation stops, often at its first step in the second functional, once it is predicted to gain under 4 meV more in the first or 8 meV in the second, and that gain is counted. One that runs out of steps may have up to 50 meV left. The size correction (after Kumagai and Oba) uses a static permittivity of 4.4 to 10.4 by axis.", "An electron that might trap itself beside it wasn't sought. Only the nearest neighbours are listed, so longer bonds may be left out.", "The remaining notes are on the crystal's structure and ground state.", "The gap in r²SCAN is typically 20 to 30% too narrow, by our tests."], "caution": "Some of these results are doubtful; see the notes after them.", "values": {"host_band_gap_eV": 5.01, "stable_charges": [2, 1, 0, -2], "transition_levels": [{"charges": "+2/+1", "above_valence_band_eV": 0.79, "below_conduction_band_eV": 4.22}, {"charges": "+1/0", "above_valence_band_eV": 0.98, "below_conduction_band_eV": 4.03}, {"charges": "0/-2", "above_valence_band_eV": 3.37, "below_conduction_band_eV": 1.64}]}, "structure": {"cell": {"a": 2.97, "c": 8.571}, "sites": [["Be", "2a", 0, 0, 0], ["C", "2c", 0, 0.5, 0.25], ["N", "4f", 0, 0.5, 0.1076]], "relaxed_in": "r²SCAN", "starting_structure": "a calculated one from the Alexandria database"}, "ground_state": {"method": "r²SCAN", "program": "our DFT code", "energy_above_hull_meV_per_atom": 57, "magnetic_order": "none"}, "notes_on_the_results": {"notes": ["VASP then ran HSE06 on eight of the defect's structures and on the perfect cell, with the atoms held. Those are the states that were stable in r²SCAN or might become so, and the hybrid hasn't tested any other charge. The valence-band top is the perfect cell's highest level, moved by r²SCAN's step from its k-point to the true top, and the gap of 5.0 eV is HSE06's by our DFT code.", "As the Fermi level rises through the gap, the defect's charge goes from +2 to +1, then 0, then −2. (+2/+1) lies 0.79 eV above the valence-band top and 4.22 eV below the conduction-band bottom. (+1/0) lies 0.98 eV above the valence-band top and 4.03 eV below the conduction-band bottom. (0/−2) lies 3.37 eV above the valence-band top and 1.64 eV below the conduction-band bottom. It takes more than one electron at once (negative U), and there the charge −1 lies 1.08 eV higher.", "Counting from the valence-band top, the study from r²SCAN's energies, in the same gap, has (+2/+1) unsettled at 0.29 eV; (+1/0) at 1.37 eV; (0/−2) at 3.40 eV; (−2/−3) at 4.99 eV. That study's energy at a charge of +1 isn't plain r²SCAN's, whose self-interaction tends to spread a carrier. The trapped hole's energy is taken from its orbital, as calculated in the same structure without that carrier. Not all of that study's levels are settled.", "At a charge of 0, it has 1 C at 1.58 Å and 2 Be at 2.10 Å, where N had 1 C at 1.22 Å and 2 Be at 1.75 Å. At a charge of +1, with one unpaired electron and 54% of the atoms' spin on one P and one N, it has 1 C at 1.63 Å and 2 Be at 2.14 Å, where N had 1 C at 1.22 Å and 2 Be at 1.75 Å. At a charge of −2, it has 2 C at 1.76 to 1.92 Å and 2 Be at 2.15 Å, where N had 1 C at 1.22 Å and 2 Be at 1.75 Å, and lies 0.6 Å off the site, and 3 C atoms have moved 0.7 to 0.8 Å off their sites. At a charge of +2, it has 1 C at 1.70 Å, 1 N at 1.82 Å and 2 Be at 2.19 Å, where N had 1 C at 1.22 Å and 2 Be at 1.75 Å, and lies 0.6 Å off the site.", "At a charge of +2, HSE06 leaves a force of 1.4 eV/Å, net of any in the perfect cell, on an atom, so that state might gain up to some tenths of an eV by relaxing. With self-interaction taken out, the study in r²SCAN traps a hole 1.37 eV from the valence-band top, at a charge of +1. Methods can differ by half an eV or more on such a carrier, even on one structure.", "The charge +1 is stable by only 0.09 eV, which is within this method's error, so it may not be stable at all. HSE06 often makes so wide a gap too narrow, by a few tenths of an eV or, in the widest, by over 2 eV, so levels may lie further from one edge or both than is given, and one just inside the true gap may be missed.", "The remaining notes are on the crystal's structure and ground state.", "The crystal lies 57 meV per atom above another structure of this formula, one from our own calculations in space group Cmc2_1."]}, "run_times": {"this_property": ["Our DFT code, r²SCAN single point (4 atoms, 243 k-points): 4 s on 4 vCPUs (AMD EPYC).", "Our DFT code, HSE06 single point with band energies (4 atoms, 147 k-points, bands at 4 k-points): 41 s on 16 vCPUs (AMD EPYC).", "Our DFT code, r²SCAN single point with band energies (4 atoms, 512 k-points, bands at 4 k-points): 4 s on 4 vCPUs (AMD EPYC).", "Our DFT code, r²SCAN DFPT Γ-point phonons, permittivity and Born charges with their ground state (4 atoms, 243 k-points, further k-points of its own for the field's response): 11 s on 4 vCPUs (AMD EPYC).", "pydefect, finite-size charge corrections, 34 runs: 2 to 10 s each on 4 vCPUs, summing to 2.8 min.", "Its runs, timed or not, include those on the perfect crystal, and the semilocal search for the defect's structures."]}}